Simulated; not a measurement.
{"formula": "BaCoGe", "space_group": "C2/m", "property": "orbital make-up of the electronic states", "method": {"name": "r²SCAN, with Löwdin's projections of the states", "program": "our DFT code", "known_error": "In our tests on 61 crystals, our DFT code and VASP agreed within 0.05 eV on a centre and 1 point on a share nine times in ten, but another choice of orbitals often changes a share by 10 to 60% of itself, and typically moves a centre by 0.1 eV, or by 0.3 for an early metal's d and 0.7 for a metal's p."}, "notes": ["Our DFT code projects the states on free atoms' orbitals, made orthogonal by Löwdin's method, and our own script averages over energy, so counts and shares are approximate.", "A shell's centre is the mean energy of the middle 80% of its filled states, over all its element's atoms, and its marks are the means around their 10% and 90% points. Its count includes its share of the bonds, so a formally empty shell has one too.", "Energies are from the Fermi level, and states are counted down to −12 eV, or −17 for Ba 5p, Ge 4s and Ge 4p. A shell may have gaps between its marks, so its centre is a mean and needn't be a level. Weight in a distant band can pull a mark far out, and the centre too.", "Densities of states are of both spins, and are converged to about 5%, except beside narrow peaks and in dips. Those at the Fermi level are averaged over about 0.1 eV, so beside a steep edge they take in its tail.", "The rest of the states lies in shells that aren't named, such as most elements' outer s, or in no orbital, as between the atoms. Most metals' empty p shells aren't projected on, so their neighbours' counts and shares take in part of that weight.", "The empty d shell of Ba is projected on for the shares, and not for the counts.", "The d shell of Ba is wide enough to take in part of the neighbours' states, so its weight at the Fermi level can be too high.", "These states are calculated without spin–orbit coupling, which would split Ba 5p.", "The remaining notes are on the crystal's structure and ground state.", "r²SCAN puts the magnetic metals Cr, Fe and Co too low in energy beside many of their compounds, so one that has been made can seem unstable, most of all where that element is among its competing phases.", "r²SCAN can give a metal moments that are too large, or that the real one lacks, and can choose the wrong order."], "caution": "The crystal's structure or ground state is in some doubt; see the notes after the results.", "structure": {"cell": {"a": 12.675, "b": 4.242, "c": 5.978, "beta": 104.43}, "sites": [["Ba", "4i", 0.102, 0, 0.3109], ["Co", "4i", 0.2064, 0, 0.8929], ["Ge", "4i", 0.3672, 0, 0.1897]], "relaxed_in": "r²SCAN", "starting_structure": "a calculated one from the Alexandria database"}, "values": {"filled_shells": {"Ba 5p": {"electrons_per_atom": 6.0, "centre_eV": -13.99, "lower_mark_eV": -14.3, "upper_mark_eV": -13.7}, "Co 3d": {"electrons_per_atom": 7.9, "centre_eV": -2.0, "lower_mark_eV": -3.6, "upper_mark_eV": -0.6}, "Ge 4s": {"electrons_per_atom": 1.6, "centre_eV": -8.53, "lower_mark_eV": -9.4, "upper_mark_eV": -5.5}, "Ge 4p": {"electrons_per_atom": 3.7, "centre_eV": -2.27, "lower_mark_eV": -4.2, "upper_mark_eV": -0.8}}, "states_at_the_fermi_level_per_eV_per_atom": 0.35, "mean_states_per_eV_per_atom_in_ranges_from_the_fermi_level": {"−1.5 to 0 eV": 0.96, "−0.3 to 0 eV": 0.57, "0 to 0.3 eV": 0.37, "0 to 1.5 eV": 0.7}, "shares_at_the_fermi_level_percent": {"Co 3d": 54, "Ge 4p": 22, "Ba 5d": 17, "Ge 4s": 1, "the rest": 5}, "states_at_the_fermi_level_per_eV_per_atom_of_its_element": {"Ba 5d": 0.19, "Co 3d": 0.57, "Ge 4s": 0.014, "Ge 4p": 0.23}}, "ground_state": {"method": "r²SCAN", "program": "our DFT code", "energy_above_hull_meV_per_atom": 124, "magnetic_order": "antiferromagnetic"}, "notes_on_the_results": {"notes": ["Within 1.5 eV of the Fermi level the density of states, per eV and atom and averaged over about 0.1 eV, is highest (1.58) at −1.15 eV. It stays above half of that from −2.88 to −0.93 eV, which reaches beyond those 1.5 eV. Within 1.5 eV of the Fermi level it is lowest (0.33) at +0.10 eV.", "The remaining notes are on the crystal's structure and ground state.", "A non-collinear magnetic order, of which none was calculated, is likely to be lower.", "In its magnetic order, a distortion strains the crystal by up to 0.3%, which is averaged out in the structure that is given."]}, "run_times": {"this_property": ["Our DFT code, r²SCAN single point with density of states, 2 runs (12 atoms, 180 k-points, 1,056-point k-mesh for the density of states, spin-polarised): 3.7 to 3.8 min each on 16 vCPUs (Intel Xeon).", "Of these, the runs added for the analysis of the shells (methods run: r²SCAN) used 59 vCPU-minutes.", "Of these, the runs added for the analysis of the Fermi level (methods run: r²SCAN) used 61 vCPU-minutes.", "A calculation may also rest on runs that weren't added for it."]}}